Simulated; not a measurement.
{"formula": "BiSeBr", "space_group": "Pnma", "property": "surface energy and band edges", "of": {"face": "(1 0 0)", "termination": "Se, with Bi at 0.42 Å beneath it as cut"}, "method": {"name": "r²SCAN+rVV10 on a slab, with HSE06 for the band edges that are marked so", "program": "dft", "known_error": "In our tests on ten faces, ionisation energies were on average 0.4 eV off in HSE06 and 0.8 in r²SCAN, and up to 1.1 and 1.7 too low (MgO), and seven faces' affinities 0.3 and 0.4 eV off on average, and up to 0.9 and 1.2; the surface energy is untested."}, "notes": ["Layers, chains or molecules can stay where the learned potential left them, with forces under the limit, so the outer atoms' moves are unsure.", "The cut breaks only long contacts, 9.3 Bi–Br (3.59 Å) per nm², for the two new faces together.", "The slab is bare and stoichiometric. A learned potential (PET-OMat) chose its cut and starting positions, from which r²SCAN+rVV10 relaxed it, with its middle held. A reconstruction may have been missed.", "The remaining notes are on the crystal's structure and ground state.", "Without spin–orbit coupling, the gap in r²SCAN+rVV10 of a compound of Pb, Bi or Po can be far wider than the real one, as it is in PbTe and Bi₂Te₃.", "With spin–orbit coupling a gap in r²SCAN+rVV10 is usually too narrow, so it needn't be nearer the real one than the gap without."], "values": {"surface_energy_J_per_m2": 0.25, "ionisation_energy_eV": 5.85, "electron_affinity_eV": 3.98, "ionisation_energy_hse06_eV": 6.04, "electron_affinity_hse06_eV": 3.85, "gap_at_face_eV": 1.87, "tensile_surface_stress_averaged_over_directions_N_per_m": 0.0, "outer_atoms_move_out_from_slab_middle_A": {"Se": 0.06}}, "structure": {"cell": {"a": 8.295, "b": 4.114, "c": 10.473}, "sites": [["Bi", "4c", 0.1305, 0.25, 0.1336], ["Se", "4c", 0.3191, 0.25, 0.4513], ["Br", "4c", 0.0204, 0.25, 0.6863]], "relaxed_in": "r²SCAN+rVV10", "starting_structure": "a calculated one from the Materials Project", "slab": {"atoms": 36, "thickness_A": 24.9, "surface_cell": {"a": 4.11, "b": 10.47, "gamma": 90.0}}}, "ground_state": {"method": "r²SCAN+rVV10", "program": "dft", "energy_above_hull_meV_per_atom": 0, "magnetic_order": "none"}, "notes_on_the_results": {"notes": ["The values leave out spin–orbit coupling, which takes the crystal's gap from 1.87 to 1.18 eV, and can move both band edges."]}, "run_times": {"this_property": ["The learned potential PET-OMat, first guess at the structure, which DFT may not use (12 atoms): 18 s on 4 vCPUs (AMD EPYC).", "The learned potential PET-OMat, screening and relaxations of candidate slabs, 3 runs (at most 128 atoms): from 38 s (1 face) to 10 min (14 faces) on 16 vCPUs (AMD EPYC), summing to 12 min.", "r²SCAN+rVV10 relaxation in a fixed cell, 5 runs (8 k-points, cell with vacuum): from 22 s (24 atoms, 2 steps) to 48 s (36 atoms, 4 steps) on 16 vCPUs, summing to 2.9 min.", "r²SCAN+rVV10 relaxation in a fixed cell (12 atoms, 8 k-points, cell with vacuum, 5 steps): 38 s on 4 vCPUs (Intel Xeon).", "r²SCAN+rVV10 single point, 9 runs: from 12 s (12 atoms, 30 k-points) to 47 s (24 atoms, 10 k-points, cell with vacuum) on 4 vCPUs (Intel Xeon), summing to 3.7 min.", "r²SCAN+rVV10 single point, 3 runs (10 k-points, cell with vacuum): from 18 s (24 atoms) to 28 s (36 atoms) on 16 vCPUs (Intel Xeon), summing to 71 s.", "r²SCAN+rVV10 single point with band energies, 3 runs (cell with vacuum): from 52 s (24 atoms, 15 k-points, bands at 26 k-points) to 55 s (36 atoms, 10 k-points, bands at 21 k-points) on 16 vCPUs (Intel Xeon), summing to 2.7 min.", "r²SCAN+rVV10 single point with band energies, 2 runs (12 atoms, bands at 1 k-point): 15 s (30 k-points) and 16 s (32 k-points) on 4 vCPUs (Intel Xeon).", "HSE06 single point with band energies (12 atoms, 32 k-points, bands at 3 k-points): 31 s on 16 vCPUs (AMD EPYC).", "HSE06 single point, 3 runs (cell with vacuum): from 20 s (12 atoms, 6 k-points) to 73 s (24 atoms, 6 k-points) on 16 vCPUs, summing to 2.0 min.", "Together these used 6.1 vCPU-hours.", "These runs were for 3 cuts of its faces together."]}}